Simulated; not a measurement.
{"formula": "C24H18CuN2O8", "space_group": "P-1", "property": "surface energy and band edges", "of": {"face": "(1 0 0)", "termination": "H (out of C2H2), with O at 0.32 Å, C at 0.46 Å, 2 H (out of CH2) at 0.57 Å, half a plane of C at 0.71 Å, C (out of CH2) at 0.81 Å, O at 1.16 Å, C2H (out of C2H2) at 1.40 Å and C2O at 1.73 Å beneath it as cut"}, "method": {"name": "r²SCAN+rVV10 on a slab, with HSE06 for the band edges that are marked so", "program": "dft", "known_error": "Magnets with a gap are untested, and on ten faces of other crystals ionisation energies were on average 0.8 eV too low in r²SCAN and 0.4 eV off in HSE06, and up to 1.7 and 1.1 too low."}, "notes": ["The slab was started in the crystal's magnetic order, and no other was tried at the face.", "The band edges are the crystal's own, and leave out the face's states in the gap.", "Layers, chains or molecules can stay where they began, with forces under the limit, so the outer atoms' moves are unsure.", "The moments are sizes, for each element's outermost atoms, however deep those lie. Each is within a sphere whose radius is about 0.4 of its atom's shortest bond, so a change in that bond at the face changes the value by that alone.", "The cut isn't flat, but goes round some atoms.", "The cut breaks no bond between nearest neighbours.", "The slab's atoms weren't shaken in DFT, so any distortion that orders the orbitals at the face may have been missed. In our tests with a U on six faces whose ions have a choice of orbitals, shaking lowered two surface energies, by 12 and 23%.", "The slab is bare and stoichiometric. A learned potential (PET-OMat) chose its cut, and r²SCAN+rVV10 relaxed it from the crystal's own positions, with its middle held. A reconstruction may have been missed.", "The remaining notes are on the crystal's structure and ground state.", "r²SCAN binds monovalent Cu in oxides too weakly against divalent Cu and the metal, by about 0.1 eV for each Cu atom in our test against measurement. So it makes Cu₂O unstable against CuO and Cu, though the real one is stable.", "Without a U, the gap in r²SCAN+rVV10 of a compound with moments on an open d shell can be several times too narrow.", "r²SCAN+rVV10 can choose the wrong magnetic order, or give one to a crystal that really has none."], "caution": "The crystal's structure or ground state is in some doubt; see the notes after the results.", "values": {"surface_energy_J_per_m2": 0.12, "ionisation_energy_eV": 5.63, "electron_affinity_eV": 4.43, "ionisation_energy_hse06_eV": 6.17, "electron_affinity_hse06_eV": 3.83, "gap_at_face_eV": 1.0, "filled_surface_states_above_valence_top_eV": 0.2, "tensile_surface_stress_averaged_over_directions_N_per_m": 0.0, "outer_atoms_move_out_from_slab_middle_A": {"H": 0.81}, "moment_within_spheres_of_topmost_atoms_μB": {"Cu": 0.65}, "their_moment_within_spheres_in_the_crystal_μB": {"Cu": 0.65}}, "structure": {"cell": {"a": 6.457, "b": 8.094, "c": 10.942, "alpha": 83.37, "beta": 77.25, "gamma": 76.56}, "sites": [["N", "2i", 0.042, 0.9871, 0.1739], ["H", "2i", 0.0294, 0.2509, 0.7891], ["H", "2i", 0.074, 0.2505, 0.5604], ["H", "2i", 0.097, 0.2422, 0.3777], ["H", "2i", 0.1197, 0.2227, 0.1526], ["H", "2i", 0.2476, 0.4496, 1.0032], ["H", "2i", 0.387, 0.0305, 0.8925], ["H", "2i", 0.387, 0.6226, 0.4413], ["H", "2i", 0.4757, 0.2225, 0.3169], ["H", "2i", 0.4839, 0.87, 0.3043], ["Cu", "1a", 0, 0, 0], ["C", "2i", 0.0078, 0.9972, 0.4319], ["C", "2i", 0.0068, 0.1434, 0.747], ["C", "2i", 0.0286, 0.1421, 0.6186], ["C", "2i", 0.063, 0.1307, 0.3472], ["C", "2i", 0.0781, 0.1214, 0.2204], ["C", "2i", 0.3307, 0.4316, 0.9067], ["C", "2i", 0.3309, 0.7424, 0.88], ["C", "2i", 0.3823, 0.2718, 0.8599], ["C", "2i", 0.3892, 0.5714, 0.8308], ["C", "2i", 0.4626, 0.6083, 0.3433], ["C", "2i", 0.4815, 0.2539, 0.7333], ["C", "2i", 0.502, 0.4494, 0.2951], ["O", "2i", 0.1836, 0.7696, 0.9782], ["O", "2i", 0.3329, 0.1369, 0.9378], ["O", "2i", 0.4246, 0.8567, 0.8183], ["O", "2i", 0.4391, 0.319, 0.3722]], "relaxed_in": "r²SCAN+rVV10", "starting_structure": "a measured one from the Crystallography Open Database", "slab": {"atoms": 159, "thickness_A": 18.5, "surface_cell": {"a": 8.09, "b": 10.94, "gamma": 83.4}}}, "ground_state": {"method": "r²SCAN+rVV10", "program": "dft", "energy_above_hull_meV_per_atom": 224, "magnetic_order": "ferromagnetic", "kind_of_order_is_decided_in_this_method": false}, "notes_on_the_results": {"notes": ["The remaining notes are on the crystal's structure and ground state.", "The magnetic order is undecided, since the lowest states are too close to rank with confidence."]}, "run_times": {"this_property": ["The learned potential PET-OMat, first guess at the structure, which DFT may not use (53 atoms): 40 s on 4 vCPUs (Intel Xeon).", "The learned potential PET-OMat, screening and relaxations of candidate slabs, 5 runs: from 9 s (at most 96 atoms) to 31 min (at most 200 atoms, 12 faces) on 16 vCPUs (AMD EPYC), summing to 49 min.", "r²SCAN+rVV10 relaxation in a fixed cell, 7 runs (spin-polarised, cell with vacuum): from 59 s (53 atoms, 6 k-points, 13 steps) to 8.9 min (106 atoms, 12 k-points, 16 steps) on 16 vCPUs, summing to 26 min.", "r²SCAN+rVV10 single point, 18 runs (spin-polarised): from 14 s (53 atoms, 24 k-points) to 8.0 min (159 atoms, 35 k-points, cell with vacuum) on 16 vCPUs, summing to 34 min.", "r²SCAN+rVV10 single point with band energies, 4 runs (spin-polarised): from 9 s (53 atoms, 18 k-points, bands at 1 k-point) to 3.1 min (159 atoms, 12 k-points, bands at 17 k-points, cell with vacuum) on 16 vCPUs (AMD EPYC), summing to 7.3 min.", "HSE06 single point with band energies (53 atoms, 18 k-points, bands at 2 k-points, spin-polarised): 80 s on 32 vCPUs (Intel Xeon).", "HSE06 single point, 2 runs (106 atoms, 4 k-points, spin-polarised, cell with vacuum): 2.6 to 3.9 min each on 16 vCPUs (AMD EPYC).", "Together these used 33 vCPU-hours.", "These runs were for 4 cuts of its faces together."]}}